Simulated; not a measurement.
{"formula": "C18H22Br4Hg2S2", "space_group": "P-1", "property": "orbital make-up of the electronic states", "method": {"name": "r²SCAN+rVV10, with Löwdin's projections of the states", "program": "our DFT code", "known_error": "In our tests on 61 crystals, our DFT code and VASP agreed within 0.05 eV on a centre and 1 point on a share nine times in ten, but another choice of orbitals often changes a share by 10 to 60% of itself, and typically moves a centre by 0.1 eV, or by 0.3 for an early metal's d and 0.7 for a metal's p."}, "notes": ["Our DFT code projects the states on free atoms' orbitals, made orthogonal by Löwdin's method, and our own script averages over energy, so counts and shares are approximate.", "A shell's centre is the mean energy of the middle 80% of its filled states, over all its element's atoms, and its marks are the means around their 10% and 90% points. Its count includes its share of the bonds, so a formally empty shell has one too.", "Energies are from the valence-band top, and states are counted down to −12 eV, or −17 for Hg 5d, C 2p, S 3p and Br 4p. A shell may have gaps between its marks, so its centre is a mean and needn't be a level. Weight in a distant band can pull a mark far out, and the centre too.", "The shares of the highest filled and the lowest empty state are means over any states that are degenerate with them. Those within 0.3 eV can differ, since a flatter band nearby can outweigh that state.", "These states are calculated without spin–orbit coupling, which would split Br 4p and Hg 5d.", "The remaining notes are on the crystal's structure and ground state.", "The gap in r²SCAN+rVV10 is typically 20 to 30% too narrow, by our tests."], "caution": "Some of these results are doubtful; see the notes after them.", "values": {"filled_shells": {"Hg 5d": {"electrons_per_atom": 10.0, "centre_eV": -5.6, "lower_mark_eV": -6.1, "upper_mark_eV": -4.2}, "C 2p": {"electrons_per_atom": 3.2, "centre_eV": null, "lower_mark_eV": null, "upper_mark_eV": -1.0}, "H 1s": {"electrons_per_atom": 0.7, "centre_eV": -5.2, "lower_mark_eV": -9.6, "upper_mark_eV": -2.4}, "S 3p": {"electrons_per_atom": 4.1, "centre_eV": null, "lower_mark_eV": null, "upper_mark_eV": -0.3}, "Br 4p": {"electrons_per_atom": 5.6, "centre_eV": -1.15, "lower_mark_eV": -3.5, "upper_mark_eV": -0.3}}, "shares_within_0.3_eV_of_the_valence_band_top_percent": {"Br 4p": 45, "C 2p": 29, "S 3p": 18, "Hg 5d": 5, "H 1s": 2, "the rest": 2}, "shares_within_0.3_eV_of_the_conduction_band_bottom_percent": {"Br 4p": 27, "S 3p": 11, "C 2p": 3, "H 1s": 2, "Hg 5d": 1, "the rest": 56}, "shares_of_the_highest_filled_state_percent": {"Br 4p": 40, "C 2p": 39, "S 3p": 15, "Hg 5d": 4, "H 1s": 1, "the rest": 1}, "shares_of_the_lowest_empty_state_percent": {"Br 4p": 26, "S 3p": 10, "C 2p": 3, "H 1s": 3, "Hg 5d": 1, "the rest": 57}}, "structure": {"cell": {"a": 7.704, "b": 8.598, "c": 9.73, "alpha": 71.22, "beta": 73.22, "gamma": 91.5}, "sites": [["Hg", "2i", 0.2342, 0.5121, 0.0487], ["C", "2i", 0.0191, 0.833, 0.2841], ["C", "2i", 0.065, 0.1488, 0.5753], ["C", "2i", 0.0772, 0.1464, 0.8207], ["C", "2i", 0.2083, 0.7863, 0.2499], ["C", "2i", 0.2417, 0.1079, 0.5407], ["C", "2i", 0.2538, 0.1044, 0.7863], ["C", "2i", 0.3359, 0.0848, 0.6466], ["C", "2i", 0.4127, 0.5215, 0.3297], ["C", "2i", 0.4092, 0.5204, 0.4867], ["H", "2i", 0.0086, 0.8337, 0.5074], ["H", "2i", 0.0136, 0.1617, 0.93], ["H", "2i", 0.2907, 0.8437, 0.1302], ["H", "2i", 0.2802, 0.8166, 0.3214], ["H", "2i", 0.3048, 0.0952, 0.4304], ["H", "2i", 0.297, 0.4296, 0.5746], ["H", "2i", 0.3263, 0.0862, 0.8696], ["H", "2i", 0.3836, 0.6409, 0.498], ["H", "2i", 0.4348, 0.401, 0.3176], ["H", "2i", 0.4723, 0.0492, 0.6211], ["H", "2i", 0.5186, 0.6146, 0.2373], ["S", "2i", 0.1935, 0.56, 0.3001], ["Br", "2i", 0.1527, 0.6626, 0.8072], ["Br", "2i", 0.4008, 0.242, 0.0886]], "relaxed_in": "r²SCAN+rVV10", "starting_structure": "a measured one from the Crystallography Open Database"}, "ground_state": {"method": "r²SCAN+rVV10", "program": "our DFT code", "energy_above_hull_meV_per_atom": 86, "magnetic_order": "none"}, "notes_on_the_results": {"notes": ["Part of C 2p lies far down, among the s bands, which pull its lower mark down to −10.9 eV, and can pull its centre too, which comes out at −4.82 eV, so neither is given as a value.", "Part of S 3p lies far down, among the s bands, which pull its lower mark down to −8.4 eV, and can pull its centre too, which comes out at −3.19 eV, so neither is given as a value.", "The rest of the states lies in shells that aren't named, such as most elements' outer s, or in no orbital, as between the atoms. At the conduction-band bottom it is so large that the named shells are a poor description. Most metals' empty p shells aren't projected on, so their neighbours' counts and shares take in part of that weight."]}, "run_times": {"this_property": ["Our DFT code, r²SCAN+rVV10 single point with density of states (48 atoms, 36 k-points, 392-point k-mesh for the density of states): 2.0 min on 16 vCPUs (AMD EPYC)."]}}